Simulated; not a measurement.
{"formula": "Al4Sb3As", "space_group": "P-43m", "property": "vacancy", "of": {"defect": "Sb vacancy", "charge": 0}, "method": {"name": "r²SCAN+rVV10 supercell, relaxed in a fixed cell", "program": "dft", "known_error": "In 25 pure metals the vacancy's energy was 0.3 eV from the measured one on average and up to 1.1 eV off, and five vacancies other than O's in compounds with a gap were 0.2 to 1.1 eV too low; no alloy or metallic compound was checked, and of magnetic compounds only two oxides, whose O vacancies were 0.3 and 0.9 eV too high."}, "notes": ["It is in a supercell of 64 atoms that repeats every 12.1 Å.", "In the compound the chemical potential of Sb is at most its element's, and wherever it is lower, the vacancy costs less by as much.", "Only the neutral defect was calculated, though in a crystal with a gap a charged one may cost less.", "The values leave out spin–orbit coupling.", "The remaining notes are on the crystal's structure and ground state.", "Without spin–orbit coupling, a narrow gap in r²SCAN+rVV10 of a compound of Sb, Te, Hg or Tl can be too wide as well as too narrow.", "With spin–orbit coupling a gap in r²SCAN+rVV10 is usually too narrow, so it needn't be nearer the real one than the gap without."], "structure": {"cell": {"a": 6.035}, "sites": [["Al", "4e", 0.2402, 0.2402, 0.2402], ["Sb", "3c", 0, 0.5, 0.5], ["As", "1a", 0, 0, 0]], "relaxed_in": "r²SCAN+rVV10", "starting_structure": "an ordered model of a disordered alloy, made by putting other elements into a structure from the Materials Project or the Crystallography Open Database and relaxing it with the learned potential PET-OMat"}, "values": {"formation_energy_with_its_atom_put_in_its_element_eV": 3.93, "the_same_with_no_atom_moved_eV": 4.55, "element_as": "rhombohedral Sb (space group R-3m)", "change_of_net_moment_muB": null}, "ground_state": {"method": "r²SCAN+rVV10", "program": "dft", "energy_above_hull_meV_per_atom": 25, "magnetic_order": "none"}, "notes_on_the_results": {"notes": ["Relaxing moves the nearest atoms: 4 Al by 0.38 Å inwards on average. The distances that shorten by 0.4 Å or more, to under 3.6 Å, are 4 Al–Al from 4.27 to 3.57 Å.", "It has no moment in this cell, where both spins share an odd number of electrons equally, though a lone vacancy would have at least one unpaired. The crystal's gap in r²SCAN+rVV10 is 1.14 eV, and the vacancy leaves 1.0 electrons in it, about 0.6 eV above the valence band (from 0.5 to 1.0 eV in this cell), and 3.0 empty states in it, about 0.8 eV above the valence band (from 0.5 to 1.0 eV in this cell).", "The final run's finer k-points raised the vacancy's energy by 0.28 eV, which is included. A learned potential (PET-OMat) gave DFT its first guess. It also pushed the atoms around this vacancy to look for other minima, and the lowest that it reached in that way led DFT to the same energy as another starting structure. From the undistorted crystal, DFT reached the same energy."]}, "run_times": {"this_property": ["The learned potential PET-OMat, relaxations of a supercell with a vacancy (63 atoms, 1 defect position): 45 s on 16 vCPUs (AMD EPYC).", "r²SCAN+rVV10 relaxation in a fixed cell, 4 runs (4 k-points): from 18 s (64 atoms, 4 steps) to 38 s (63 atoms, 6 steps) on 16 vCPUs (AMD EPYC), summing to 1.8 min.", "r²SCAN+rVV10 single point, 7 runs (63 atoms): from 22 s to 35 s (both of those: 4 k-points, spin-polarised) on 16 vCPUs (AMD EPYC), summing to 3.2 min.", "r²SCAN+rVV10 single point, 2 runs: 9 s (8 atoms, 6×6×6 k-mesh) and 40 s (63 atoms, 4 k-points) on 4 vCPUs (AMD EPYC).", "Together these used 95 vCPU-minutes.", "Its runs, timed or not, include those on the perfect crystal, but not any shared ones behind its element's energy."]}}